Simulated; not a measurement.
{"molecule": "WF3Cl", "what": "How chlorotrifluorotungsten ionises, takes up an electron and breaks into ions, in the gas", "formula": "ClF3W", "about": "Each species is calculated as one molecule in vacuum, in its lowest form found. Molecules are chosen to fill series, and some have never been made.", "series": ["The ions of MF3Cl, in the gas", "The ions of WF3X, in the gas", "The ions of WFₙCl, in the gas", "The ions of WF₄₋ₙClₙ, in the gas", "The ions of WF3Clₙ, in the gas", "Ions by the loss of F from MF3Cl, in the gas", "Ions by the loss of F from WF3X, in the gas", "Ions by the loss of F from WFₙCl, in the gas", "Ions by the loss of F from WF₄₋ₙClₙ, in the gas", "Ions by the loss of F from WF3Clₙ, in the gas", "Ions by the loss of Cl from MF3Cl, in the gas", "Ions by the loss of X from WF3X, in the gas", "Ions by the loss of Cl from WFₙCl, in the gas", "Ions by the loss of Cl from WF₄₋ₙClₙ, in the gas", "Ions by the loss of Cl from WF3Clₙ, in the gas"], "method": {"program": "PySCF 2.15.1, with density fitting. Our own code converges most of its orbitals, by direct minimisation, moves the atoms, and does some of its sums in a faster order.", "structures": "Relaxed in ωB97X-D3(BJ) and def2-TZVP (def2-SVP on C and H past 12 atoms), with core potentials beyond Kr, and with diffuse s and p functions for an anion. Differences of its forces gave the harmonic vibrations. Hirshfeld's charges and spins rest on spherical, spin-restricted Hartree–Fock atoms in their ground configurations, with fractional fillings.", "search": "A neutral's shapes, conformers and spins were searched with the learned potential OrbMol-v2, and then with DFT. Each ion was relaxed in its likely spins, first in def2-SVP, from the neutral's structure, from forms that the potential proposed and, with up to 8 atoms, from stretched and bent ones. It's the lowest form that any start reached, even if its bonds changed. Other isomers weren't searched for, and may lie lower.", "energies": "Differences of single points on those structures, with all electrons and scalar relativity (X2C), in x2c-TZVPPall with diffuse s, p and d functions (on H, x2c-TZVPall with a diffuse s). Each electronic state is the lowest found in ωB97X-D3(BJ), and the other methods start from it. Open shells are unrestricted, and so is a singlet where that was found to lower it. The main method is ωB97M-V, whose VV10 term is added after convergence, and B2GP-PLYP is a double hybrid. Each species has the spin that is lowest in ωB97M-V, unless all three other functionals put another lower. PBE0, and r²SCAN more so, tend to spread a hole or an extra electron too widely, which makes such ions too stable. An anion counts only if it holds its electron, in ωB97M-V and at its own structure, since the energy of one that doesn't depends on the basis.", "CCSD(T)": "On BHandHLYP's determinant of the same state, in x2c-QZVPPall with diffuse s to f functions (on H, x2c-TZVPPall with diffuse s and p). The empty orbitals are cut to the natural ones with fillings over about 10⁻⁴, and MP2 adds the rest. The valence is correlated, with the outer core of groups 1 to 12 and the filled d shell of groups 13 and 14. It isn't extrapolated to a complete basis.", "shared_terms": "Every method's value includes the same spin–orbit shift, from two-component X2C with Boettger's screening, in a split-valence basis, with 30% exact and 70% non-collinear Slater exchange, whose spin part is scaled where a transition metal's spin would otherwise change. In tests that scaling itself lowered a state by up to 0.14 eV (2% of an ionisation energy), and which states had it isn't recorded. The shift can also miss much of a degenerate level's lowering, which matters most in small radicals of heavy metals. Adiabatic values and thresholds are for 0 K, with the same unscaled zero-point energies. Vertical ones have none. An affinity is positive where the anion lies below the neutral.", "neutrals_whose_search_was_refined_in_PBE0-D3(BJ)_in_dft": ["WF3"]}, "checks_against_measurements": ["On 24 measured vertical ionisation energies of transition metals' compounds (d⁰ and d¹⁰ halides and oxides, metallocenes and two carbonyls), ωB97M-V is off by a mean of 0.22 eV (2.3%), which passes the limit of 5% that was set beforehand, as do its trends. It had no case like this one, so this counts as unchecked.", "On 23 measured adiabatic ionisation energies of transition metals' compounds (small oxides, carbonyls, Cp compounds and three monofluorides), ωB97M-V is off by a mean of 0.22 eV (2.9%), which passes the limit of 5% that was set beforehand, as do its trends. It had no case like this one, so this counts as unchecked.", "On 36 measured adiabatic electron affinities of transition metals' compounds (mostly oxides and carbonyls, with only two halides), ωB97M-V is off by a mean of 0.20 eV (9.8%), which passes the limit of 12% that was set beforehand, as do its trends. It had no case like this one, so this counts as unchecked.", "On 14 measured vertical detachment energies (two thirds of them of metal halides' closed-shell anions), ωB97M-V is off by a mean of 0.13 eV (2.7%), but that is too few to judge. It gave no value for 1 more. Its mean signed error is -2.0%, and its largest is 0.22 eV. Its differences between related molecules are 17% off, and 5 of the 5 that are clearly not zero have the right sign. The other methods' mean errors are PBE0-D3(BJ) 11.1% on 14, r²SCAN-D4 15.0% on 14, B2GP-PLYP-D3(BJ) 5.4% on 14, CCSD(T) 1.2% on 14.", "On 16 measured thresholds of dissociative ionisation (of halomethanes, three hydrides and three carbonyls), ωB97M-V is off by a mean of 0.25 eV (2.1%), which passes the limit of 3% that was set beforehand, as do its trends. It had no case like this one, so this counts as unchecked.", "Vertical affinities and the other thresholds have no check of their own."], "check_of_the_search": "120 of these molecules, of up to 25 atoms, were drawn at random and calculated again from other starts, with twice the search. Of 63 main-group ones, 59 kept their ionisation energies and adiabatic affinity within 0.05 eV (about 0.5% of an ionisation energy), and in 1 a value changed by over 0.2 eV or only one search found the ion. Of 57 with a transition metal, 54 kept their ionisation energies and adiabatic affinity within 0.05 eV (about 0.5% of an ionisation energy), and in none a value changed by over 0.2 eV or only one search found the ion.", "check_in_a_second_code": "Psi4 1.11 repeated ωB97M-V's single points for 56 small molecules drawn at random, from its own first guess and with no search for the electronic state. Of 99 adiabatic ionisation energies and affinities, 88 agree within 0.02 eV (about 0.2% of an ionisation energy, or 1% of an affinity), and 9 differ by over 0.1 eV. In 8 of those Psi4's total energies are the higher, as they would be if it stopped in a higher state. The median difference is 0.3 meV. ", "doubts": ["Some of these results are doubtful; see the notes after them."], "ionisation": {"vertical_ionisation_energy": {"eV": {"ωB97M-V": 9.55, "PBE0-D3(BJ)": 9.29, "r²SCAN-D4": 9.1, "B2GP-PLYP-D3(BJ)": 9.33, "CCSD(T)": 9.44}, "agreement": "They agree on its sign, and span 0.45 eV (5% of ωB97M-V's).", "of_which_eV": {"spin–orbit": 0.15}}, "adiabatic_ionisation_energy": {"eV": {"ωB97M-V": 8.63, "PBE0-D3(BJ)": 8.37, "r²SCAN-D4": 8.32, "B2GP-PLYP-D3(BJ)": 8.49, "CCSD(T)": 8.64}, "agreement": "They agree on its sign, and span 0.32 eV (4% of ωB97M-V's).", "of_which_eV": {"zero-point": 0.02, "spin–orbit": 0.1}}, "the_ion's_relaxation_from_the_neutral's_structure_in_ωB97M-V_eV": -0.9, "the_orbital_that_is_emptied_in_ωB97M-V": {"percent_on": {"W 5d": 68, "W 6s": 22, "F 2p": 5}, "rms_radius_Å": 1.4, "without_that_electron_it_is_a": "doublet"}}, "attachment": {"vertical_electron_affinity": {"eV": {"ωB97M-V": 1.74, "PBE0-D3(BJ)": 1.74, "r²SCAN-D4": 1.56, "B2GP-PLYP-D3(BJ)": 1.7, "CCSD(T)": 1.74}, "agreement": "They agree on its sign, and span 0.18 eV (10% of ωB97M-V's).", "of_which_eV": {"spin–orbit": 0.01}}, "adiabatic_electron_affinity": {"eV": {"ωB97M-V": 2.38, "PBE0-D3(BJ)": 2.28, "r²SCAN-D4": 2.12, "B2GP-PLYP-D3(BJ)": 2.32, "CCSD(T)": 2.4}, "agreement": "They agree on its sign, and span 0.28 eV (12% of ωB97M-V's).", "of_which_eV": {"zero-point": 0.03, "spin–orbit": -0.05}}, "anion's_vertical_detachment_energy": {"eV": {"ωB97M-V": 2.72, "PBE0-D3(BJ)": 2.61, "r²SCAN-D4": 2.38, "B2GP-PLYP-D3(BJ)": 2.7, "CCSD(T)": 2.76}, "agreement": "They agree on its sign, and span 0.38 eV (14% of ωB97M-V's).", "of_which_eV": {"spin–orbit": -0.1}}, "the_ion's_relaxation_from_the_neutral's_structure_in_ωB97M-V_eV": -0.67, "the_extra_electron's_orbital_in_the_relaxed_anion_in_ωB97M-V": {"percent_on": {"W 5d": 77, "Cl 3p": 9, "F 2p": 7, "W 6s": 4}, "rms_radius_Å": 1.4, "note": "One of the two states is a broken-symmetry singlet, which can make this orbital too local.", "without_that_electron_it_is_a": "singlet"}}, "breaking": {"a_threshold_is": "The least energy that an electron has to bring, for two parts at rest in their lowest forms. An ion can appear later than that, since no barrier or rate of breaking is calculated, and attachment happens only at the molecule's resonances, which aren't calculated either. A negative threshold means that the step gives out energy. To break a bond into neutrals or an ion pair, an electron usually has to excite the molecule first, which can take several eV more than the energy given. Only the breaks that are listed were calculated, and another, such as one within a ligand or the loss of H2 or HX, may need less.", "breaks": [{"parts": [{"species": "WF2Cl", "name": "chlorodifluorotungsten", "spins": {"WF2Cl": "quartet", "WF2Cl⁺": "triplet", "WF2Cl⁻": "triplet"}, "in_ωB97M-V_eV": {"adiabatic ionisation energy": 8.41, "adiabatic electron affinity": 1.35}}, {"species": "F", "name": "fluorine atom", "spins": {"F": "doublet", "F⁺": "triplet", "F⁻": "singlet"}, "in_ωB97M-V_eV": {"adiabatic ionisation energy": 17.43, "adiabatic electron affinity": 3.34}}], "thresholds": [{"bond dissociation energy at 0 K": "WF3Cl → WF2Cl + F", "eV": {"ωB97M-V": 5.18, "PBE0-D3(BJ)": 4.91, "r²SCAN-D4": 5.31, "B2GP-PLYP-D3(BJ)": 5.18, "CCSD(T)": 5.14}, "agreement": "They agree on its sign, and span 0.40 eV (8% of ωB97M-V's).", "of_which_eV": {"zero-point": -0.08, "spin–orbit": 0.16}}, {"dissociative ionisation": "e⁻ + WF3Cl → WF2Cl⁺ + F + 2 e⁻", "eV": {"ωB97M-V": 13.59, "PBE0-D3(BJ)": 13.3, "r²SCAN-D4": 13.56, "B2GP-PLYP-D3(BJ)": 13.51, "CCSD(T)": 13.56}, "agreement": "They agree on its sign, and span 0.29 eV (2% of ωB97M-V's).", "of_which_eV": {"zero-point": -0.06, "spin–orbit": 0.08}, "dissociation_energy_of_WF3Cl⁺_into_these_in_ωB97M-V_eV": 4.97}, {"dissociative ionisation": "e⁻ + WF3Cl → WF2Cl + F⁺ + 2 e⁻", "eV": {"ωB97M-V": 22.61, "PBE0-D3(BJ)": 22.34, "r²SCAN-D4": 22.83, "B2GP-PLYP-D3(BJ)": 22.55, "CCSD(T)": 22.47}, "agreement": "They agree on its sign, and span 0.49 eV (2% of ωB97M-V's).", "of_which_eV": {"zero-point": -0.08, "spin–orbit": 0.16}, "dissociation_energy_of_WF3Cl⁺_into_these_in_ωB97M-V_eV": 13.99}, {"dissociative attachment": "e⁻ + WF3Cl → WF2Cl⁻ + F", "eV": {"ωB97M-V": 3.83, "PBE0-D3(BJ)": 3.74, "r²SCAN-D4": 4.12, "B2GP-PLYP-D3(BJ)": 3.83, "CCSD(T)": 3.74}, "agreement": "They agree on its sign, and span 0.38 eV (10% of ωB97M-V's).", "of_which_eV": {"zero-point": -0.09, "spin–orbit": 0.14}, "dissociation_energy_of_WF3Cl⁻_into_these_in_ωB97M-V_eV": 6.21}, {"dissociative attachment": "e⁻ + WF3Cl → WF2Cl + F⁻", "eV": {"ωB97M-V": 1.85, "PBE0-D3(BJ)": 1.69, "r²SCAN-D4": 2.02, "B2GP-PLYP-D3(BJ)": 1.83, "CCSD(T)": 1.8}, "agreement": "They agree on its sign, and span 0.33 eV (18% of ωB97M-V's).", "of_which_eV": {"zero-point": -0.08, "spin–orbit": 0.16}, "dissociation_energy_of_WF3Cl⁻_into_these_in_ωB97M-V_eV": 4.23}, {"ion pair": "e⁻ + WF3Cl → WF2Cl⁺ + F⁻ + e⁻", "eV": {"ωB97M-V": 10.26, "PBE0-D3(BJ)": 10.08, "r²SCAN-D4": 10.27, "B2GP-PLYP-D3(BJ)": 10.15, "CCSD(T)": 10.21}, "agreement": "They agree on its sign, and span 0.19 eV (2% of ωB97M-V's).", "of_which_eV": {"zero-point": -0.06, "spin–orbit": 0.09}}]}, {"parts": [{"species": "WF3", "name": "tungsten trifluoride", "spins": {"WF3": "quartet", "WF3⁺": "singlet", "WF3⁻": "triplet"}, "in_ωB97M-V_eV": {"adiabatic ionisation energy": 8.37, "adiabatic electron affinity": 1.26}}, {"species": "Cl", "name": "chlorine atom", "spins": {"Cl": "doublet", "Cl⁺": "triplet", "Cl⁻": "singlet"}, "in_ωB97M-V_eV": {"adiabatic ionisation energy": 12.99, "adiabatic electron affinity": 3.59}}], "thresholds": [{"bond dissociation energy at 0 K": "WF3Cl → WF3 + Cl", "eV": {"ωB97M-V": 3.89, "PBE0-D3(BJ)": 3.71, "r²SCAN-D4": 4.02, "B2GP-PLYP-D3(BJ)": 3.89, "CCSD(T)": 3.82}, "agreement": "They agree on its sign, and span 0.31 eV (8% of ωB97M-V's).", "of_which_eV": {"zero-point": -0.06, "spin–orbit": 0.11}}, {"dissociative ionisation": "e⁻ + WF3Cl → WF3⁺ + Cl + 2 e⁻", "eV": {"ωB97M-V": 12.27, "PBE0-D3(BJ)": 12.23, "r²SCAN-D4": 12.29, "B2GP-PLYP-D3(BJ)": 12.32, "CCSD(T)": 12.33}, "agreement": "They agree on its sign, and span 0.10 eV (1% of ωB97M-V's).", "of_which_eV": {"zero-point": -0.05, "spin–orbit": -0.19}, "dissociation_energy_of_WF3Cl⁺_into_these_in_ωB97M-V_eV": 3.64}, {"dissociative ionisation": "e⁻ + WF3Cl → WF3 + Cl⁺ + 2 e⁻", "eV": {"ωB97M-V": 16.88, "PBE0-D3(BJ)": 16.68, "r²SCAN-D4": 17.04, "B2GP-PLYP-D3(BJ)": 16.78, "CCSD(T)": 16.72}, "agreement": "They agree on its sign, and span 0.36 eV (2% of ωB97M-V's).", "of_which_eV": {"zero-point": -0.06, "spin–orbit": 0.14}, "dissociation_energy_of_WF3Cl⁺_into_these_in_ωB97M-V_eV": 8.25}, {"dissociative attachment": "e⁻ + WF3Cl → WF3⁻ + Cl", "eV": {"ωB97M-V": 2.64, "PBE0-D3(BJ)": 2.62, "r²SCAN-D4": 2.91, "B2GP-PLYP-D3(BJ)": 2.64, "CCSD(T)": 2.51}, "agreement": "They agree on its sign, and span 0.40 eV (15% of ωB97M-V's).", "of_which_eV": {"zero-point": -0.07, "spin–orbit": 0.11}, "dissociation_energy_of_WF3Cl⁻_into_these_in_ωB97M-V_eV": 5.02}, {"dissociative attachment": "e⁻ + WF3Cl → WF3 + Cl⁻", "eV": {"ωB97M-V": 0.31, "PBE0-D3(BJ)": 0.19, "r²SCAN-D4": 0.45, "B2GP-PLYP-D3(BJ)": 0.38, "CCSD(T)": 0.3}, "agreement": "They agree on its sign, and span 0.26 eV (84% of ωB97M-V's).", "of_which_eV": {"zero-point": -0.06, "spin–orbit": 0.15}, "dissociation_energy_of_WF3Cl⁻_into_these_in_ωB97M-V_eV": 2.69}, {"ion pair": "e⁻ + WF3Cl → WF3⁺ + Cl⁻ + e⁻", "eV": {"ωB97M-V": 8.68, "PBE0-D3(BJ)": 8.71, "r²SCAN-D4": 8.72, "B2GP-PLYP-D3(BJ)": 8.81, "CCSD(T)": 8.81}, "agreement": "They agree on its sign, and span 0.13 eV (1% of ωB97M-V's).", "of_which_eV": {"zero-point": -0.05, "spin–orbit": -0.15}}]}], "notes": ["In ωB97M-V the lowest dissociative ionisation here is e⁻ + WF3Cl → WF3⁺ + Cl + 2 e⁻, at 12.27 eV. It's the lowest in the other methods too.", "In ωB97M-V the lowest dissociative attachment here is e⁻ + WF3Cl → WF3 + Cl⁻, at 0.31 eV. It's the lowest in the other methods too."]}, "structures": [{"species": "WF3Cl", "spin": "singlet", "spins_relaxed": ["singlet", "triplet"], "electronic_energies_of_other_low_spins_over_this_one_eV": {"triplet": {"ωB97M-V": 0.14, "PBE0-D3(BJ)": 0.01, "r²SCAN-D4": 0.19, "B2GP-PLYP-D3(BJ)": 0.16}}, "starts_relaxed": {"by the learned potential": 34, "by DFT": 10}, "in_ωB97X-D3(BJ)": {"parts": [{"part": "W", "count": 1, "Hirshfeld_charge_e": 0.62}, {"part": "F", "count": 2, "distances_Å": {"W–F": 1.831}, "Hirshfeld_charge_e": -0.17}, {"part": "F", "count": 1, "distances_Å": {"W–F": 1.843}, "Hirshfeld_charge_e": -0.18}, {"part": "Cl", "count": 1, "distances_Å": {"W–Cl": 2.231}, "Hirshfeld_charge_e": -0.09}], "angles_degrees": {"Cl–W–F": [94, 153], "F–W–F": [91, 158]}, "zero_point_energy_eV": 0.211, "harmonic_wavenumbers_cm⁻¹": "98 156 160 197 269 413 669 717 726", "atoms_Å": "W 0.000 0.000 0.000; F 0.299 -1.730 -0.519; F 0.354 1.780 0.241; F 0.583 -0.377 1.707; Cl -1.581 0.359 -1.532"}}, {"species": "WF3Cl⁺", "spin": "doublet", "⟨S²⟩_in_ωB97M-V": 0.75, "starts_relaxed": {"by the learned potential": 22, "by DFT": 9}, "in_ωB97X-D3(BJ)": {"parts": [{"part": "W", "count": 1, "Hirshfeld_charge_e": 1.1, "Hirshfeld_spin": 0.77}, {"part": "F", "count": 3, "distances_Å": {"W–F": 1.795}, "Hirshfeld_charge_e": -0.08, "Hirshfeld_spin": 0.04}, {"part": "Cl", "count": 1, "distances_Å": {"W–Cl": 2.167}, "Hirshfeld_charge_e": 0.13, "Hirshfeld_spin": 0.09}], "angles_degrees": {"Cl–W–F": [103, 119], "F–W–F": [102, 129]}, "zero_point_energy_eV": 0.229, "harmonic_wavenumbers_cm⁻¹": "118 159 168 184 204 498 774 794 804", "atoms_Å": "W 0.000 0.000 0.000; F 0.657 -1.519 -0.696; F 0.707 1.650 -0.007; F -0.054 -0.383 1.758; Cl -1.867 0.260 -1.069"}}, {"species": "WF3Cl⁻", "spin": "doublet", "⟨S²⟩_in_ωB97M-V": 0.75, "spins_relaxed": ["doublet", "quartet"], "electronic_energies_of_other_low_spins_over_this_one_eV": {"quartet": {"ωB97M-V": 0.17, "PBE0-D3(BJ)": -0.01, "r²SCAN-D4": 0.07, "B2GP-PLYP-D3(BJ)": 0.17}}, "starts_relaxed": {"by the learned potential": 44, "by DFT": 18}, "in_ωB97X-D3(BJ)": {"parts": [{"part": "W", "count": 1, "Hirshfeld_charge_e": 0.18, "Hirshfeld_spin": 0.85}, {"part": "F", "count": 2, "distances_Å": {"W–F": 1.864}, "Hirshfeld_charge_e": -0.25, "Hirshfeld_spin": 0.0}, {"part": "F", "count": 1, "distances_Å": {"W–F": 1.934}, "Hirshfeld_charge_e": -0.32, "Hirshfeld_spin": 0.07}, {"part": "Cl", "count": 1, "distances_Å": {"W–Cl": 2.372}, "Hirshfeld_charge_e": -0.37, "Hirshfeld_spin": 0.08}], "angles_degrees": {"Cl–W–F": [91, 180], "F–W–F": [89, 179]}, "zero_point_energy_eV": 0.186, "harmonic_wavenumbers_cm⁻¹": "105 142 151 201 212 321 567 638 666", "atoms_Å": "W 0.000 0.000 0.000; F -0.058 -1.837 -0.311; F 0.076 1.831 0.340; F 1.038 -0.321 1.600; Cl -1.272 0.394 -1.962"}}], "notes_on_the_results": {"doubts": ["The triplet of WF3Cl lies too close to its singlet to be sure of its spin.", "The singlet of WF2Cl⁺ lies too close to its triplet to be sure of its spin.", "The doublet of WF3 lies too close to its quartet to be sure of its spin.", "The methods disagree on the spin of WF3⁺: the triplet is lower in PBE0-D3(BJ) and B2GP-PLYP-D3(BJ), by up to 0.09 eV. The relaxed WF3⁺ is taken as the singlet in every method.", "In ωB97M-V, WF3⁺ is a mixture of spins (⟨S²⟩ is 0.47, against 0.00 for a pure singlet), and no energy is corrected for that.", "In ωB97M-V, WF3Cl at the anion's structure is a mixture of spins (⟨S²⟩ is 0.45, against 0.00 for a pure singlet), and no energy is corrected for that."]}, "run_times": ["search over shapes, conformers and spins, with the learned potential OrbMol-v2, 2 runs (4 to 5 atoms): 11 to 18 s each on 4 vCPUs (AMD EPYC).", "ωB97X-D3(BJ) relaxations of a neutral species, with its vibrations, and its single points in four functionals and with spin–orbit coupling, and its ions at that structure, its Hartree–Fock orbitals and its dipole in small fields, in PySCF (5 atoms): 916 s on 8 vCPUs (Intel Xeon).", "CCSD(T) in a quadruple-zeta basis, in PySCF, 18 runs (4 to 5 atoms): 220 to 2,002 s each on 16 vCPUs (AMD EPYC, Intel Xeon).", "search over the ions' shapes, conformers and spins, with the learned potential OrbMol-v2, 3 runs (4 to 5 atoms): 17 to 29 s each on 4 vCPUs (AMD EPYC).", "ωB97X-D3(BJ) relaxations of a cation, with its vibrations, and its single points in four functionals and with spin–orbit coupling, in PySCF (5 atoms): 357 s on 8 vCPUs (AMD EPYC).", "ωB97X-D3(BJ) relaxations of an anion, with its vibrations, and its single points in four functionals and with spin–orbit coupling, in PySCF (5 atoms): 1,426 s on 8 vCPUs (AMD EPYC).", "ωB97X-D3(BJ) relaxations of a neutral species, with its vibrations, and its single points in four functionals and with spin–orbit coupling, and its ions at that structure, its Hartree–Fock orbitals and its dipole in small fields, in PySCF, 4 runs (1 to 4 atoms): 14 to 899 s each on 4 vCPUs (AMD EPYC).", "ωB97X-D3(BJ) relaxations of a cation, with its vibrations, and its single points in four functionals and with spin–orbit coupling, in PySCF, 4 runs (1 to 4 atoms): 10 to 756 s each on 4 vCPUs (AMD EPYC).", "ωB97X-D3(BJ) relaxations of an anion, with its vibrations, and its single points in four functionals and with spin–orbit coupling, in PySCF, 4 runs (1 to 4 atoms): 13 to 1,426 s each on 4 vCPUs (AMD EPYC).", "CCSD(T) in a quadruple-zeta basis, in PySCF, 6 runs (1 atoms): 6 to 10 s each on 4 vCPUs (AMD EPYC).", "a repeat of a neutral's Hartree–Fock orbitals, in PySCF (5 atoms): 13 s on 16 vCPUs (Intel Xeon).", "a repeat of two charges' ωB97M-V single points, for the orbital between them, in PySCF (5 atoms): 84 s on 8 vCPUs (AMD EPYC)."]}